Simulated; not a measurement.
{"formula": "HfRh", "space_group": "Pm-3m", "property": "relaxed structure and ground state", "method": {"name": "PBE", "program": "VASP 6.6.1", "in_general": "The crystal is relaxed with density functional theory in VASP, a plane-wave PAW code, using PBE, a GGA functional, with spin. DFT starts from a learned potential's guess (PET-MAD or PET-OMat) where that lies near the starting structure, and from the starting structure too where the guess goes far. A few collinear magnetic orders are tried wherever a moment survives, and the relaxation keeps the starting symmetry unless such an order lowers it. All this is at 0 K, for perfectly ordered crystals, without zero-point energy, spin–orbit coupling, a Hubbard U or long-range dispersion forces. VASP gives the energies, forces and stresses, and our own optimiser moves the atoms and the cell, with the stress corrected for the finite cutoff."}, "values": {"volume_Å3_per_atom": 17.49, "density_g_per_cm3": 13.36, "formation_energy_eV_per_atom": -0.832, "band_gap_eV": 0.0, "magnetic_order": "none"}, "structure": {"cell": {"a": 3.271}, "sites": [["Hf", "1a", 0, 0, 0], ["Rh", "1b", 0.5, 0.5, 0.5]], "relaxed_in": "PBE", "starting_structure": "a measured one from the Crystallography Open Database", "before_relaxation": {"space_group": "Pm-3m", "cell": {"a": 3.227}, "sites": [["Hf", "1a", 0, 0, 0], ["Rh", "1b", 0.5, 0.5, 0.5]]}}, "measured": ["Measured at an unlisted temperature: a = 3.227 Å (Zeitschrift für Metallkunde 55, 704, 1964; COD 1522742). The relaxed volume is 4.2% larger."], "notes_on_the_results": {"notes": ["Relaxed HfRh: space group Pm-3m, 2 atoms in the primitive cell, 17.49 Å³ per atom, 13.36 g/cm³", "Neighbours: Hf has 8 Rh at 2.83 Å and 6 Hf at 3.27 Å. Rh has 8 Hf at 2.83 Å and 6 Rh at 3.27 Å.", "Formation energy: −0.832 eV per atom, from hcp Hf (space group P6_3/mmc) and fcc Rh (space group Fm-3m).", "Magnetism: no moments. No lower state came from starting with parallel or opposed spins.", "Band gap (PBE): none, so it is a metal. The density of states at the Fermi level, averaged over about 0.1 eV, is 0.95 per eV per atom."]}, "run_times": {"this_calculation": ["VASP, PBE single point, 7 runs (light settings): from 6 s (2 atoms, 1,024 k-points) to 46 s (4 atoms, 512 k-points, spin-polarised) on 16 vCPUs, summing to 2.9 min.", "The learned potential PET-OMat, finite-difference Hessian to precondition DFT's relaxation, 2 runs (2 atoms): 7 to 8 s each on 4 vCPUs (AMD EPYC).", "VASP, PBE relaxation, 2 runs (2 atoms, 2 steps): 12 s (1,372 k-points) and 23 s (3,456 k-points) on 16 vCPUs (AMD EPYC).", "VASP, PBE single point with band energies (2 atoms, 1,372 k-points, bands at 140 k-points): 10 s on 16 vCPUs (Intel Xeon).", "Together these used 59 vCPU-minutes."]}}